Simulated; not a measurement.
{"formula": "C6H10O5", "space_group": "C2", "property": "Bader charges", "method": {"name": "r²SCAN+rVV10, with Bader's analysis of the density", "program": "our DFT code", "known_error": "In our tests on over 100 crystals, our DFT code's and VASP's mean charges of an element differed by 0.01 e in the median, and by about 0.3 e at most, in perchlorates, where our DFT code's match a calculation with all the electrons."}, "notes": ["Sites are numbered by element in the order of the structure's list, and are given only where an element's atoms differ by 0.05 e or more.", "A Bader charge is not an oxidation state: in a salt it's usually smaller, and in an alloy it also counts how the atoms share the space.", "Our own script averages the atoms' charges, and gives any maximum of the density on a bond between two like atoms of a non-metal or metalloid to those atoms.", "The remaining notes are on the crystal's structure and ground state.", "In a crystal of molecules, the gap in r²SCAN+rVV10 was typically 35 to 45% narrower than by G₀W₀ in our tests."], "values": {"mean_charges_e": {"C": 0.6, "H": 0.23, "O": -1.19}, "charges_of_unlike_sites_e": {"C1": 0.5, "C2": 0.53, "C3": 0.54, "C4": -0.01, "C5": 0.4, "C6": 1.64, "H1": 0.64, "H2": 0.64, "H3": 0.64, "H4": 0.03, "H5": 0.07, "H6": 0.05, "H7": 0.06, "H8": 0.07, "H9": 0.05, "H10": 0.11, "O1": -1.21, "O2": -1.17, "O3": -1.21, "O4": -1.12, "O5": -1.23}, "mean_basin_volumes_Å3": {"C": 6.6, "H": 4.7, "O": 15.2}}, "structure": {"cell": {"a": 18.369, "b": 5.727, "c": 6.3, "beta": 92.66}, "sites": [["C", "4c", 0.1117, 0, 0.1983], ["C", "4c", 0.1256, 0.6581, 0.6285], ["C", "4c", 0.1267, 0.6012, 0.3905], ["C", "4c", 0.1304, 0.4492, 0.7739], ["C", "4c", 0.1624, 0.8157, 0.2905], ["C", "4c", 0.1908, 0.8244, 0.6549], ["H", "4c", 0.0197, 0.643, 0.314], ["H", "4c", 0.057, 0.9208, 0.5805], ["H", "4c", 0.0541, 0.2461, 0.3326], ["H", "4c", 0.0825, 0.3387, 0.745], ["H", "4c", 0.0815, 0.9257, 0.0601], ["H", "4c", 0.1318, 0.5062, 0.939], ["H", "4c", 0.1446, 0.1451, 0.143], ["H", "4c", 0.164, 0.4548, 0.3737], ["H", "4c", 0.179, 0.3462, 0.7471], ["H", "4c", 0.1994, 0.7637, 0.1687], ["O", "4c", 0.0598, 0.5321, 0.292], ["O", "4c", 0.0624, 0.788, 0.68], ["O", "4c", 0.0632, 0.0779, 0.3538], ["O", "4c", 0.2075, 0.914, 0.4655], ["O", "4c", 0.2233, 0.8821, 0.8172]], "relaxed_in": "r²SCAN+rVV10", "starting_structure": "a measured one from the Crystallography Open Database"}, "ground_state": {"method": "r²SCAN+rVV10", "program": "our DFT code", "energy_above_hull_meV_per_atom": 200, "magnetic_order": "none"}, "run_times": {"this_property": ["Our DFT code, r²SCAN+rVV10 single point with Bader charges (42 atoms, 120 k-points): 16 s on 16 vCPUs (AMD EPYC)."]}}